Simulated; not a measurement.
{"formula": "Ba2Ga5Sn3", "space_group": "C2/c", "property": "electric field gradients and quadrupole couplings", "method": {"name": "r²SCAN", "program": "dft", "known_error": "In our tests on 74 crystals, 83 quadrupole couplings of various elements lay typically 10% from the measured ones, and within 25% four times in five, though small ones can be far off."}, "notes": ["The gradients are for atoms at rest. Vzz is the tensor's principal value of largest size. A coupling is the size of eQVzz/h, for the isotope's tabulated quadrupole moment Q (Stone, IAEA, INDC(NDS)-0833, 2021). A site's number counts its element's sites in the structure's order.", "Spin–orbit coupling is left out, which can move the gradients at and beside Sn. In our tests it moved some heavy elements' by next to nothing, and Bi's in Bi₂Se₃ by over half.", "The remaining notes are on the crystal's structure and ground state.", "r²SCAN puts grey tin, the reference for Sn, about 0.1 eV per atom too far below white tin, the metal (against the real difference in Mehl et al., arXiv:2010.07168). So a metal's formation energy can be about 0.1 eV too high for each Sn atom, as our fit to measured intermetallics also finds, with a wide scatter. That changes its energy above the hull only where elemental Sn is a competing phase."], "caution": "Some of these results are doubtful; see the notes after them.", "values": {"sites": {"Ba": {"Vzz_1e21_V_per_m2": -2.06, "asymmetry": 0.31, "isotope": "137Ba", "quadrupole_coupling_size_MHz": 11.7, "highest_NQR_line_MHz": 5.96}, "Ga1": {"Vzz_1e21_V_per_m2": -3.86, "asymmetry": 0.42, "Vzz_axis": "along b", "isotope": "69Ga", "quadrupole_coupling_size_MHz": 16.0, "highest_NQR_line_MHz": 8.21}, "Ga2": {"Vzz_1e21_V_per_m2": -1.56, "asymmetry": 0.99, "isotope": "69Ga", "quadrupole_coupling_size_MHz": 6.46, "highest_NQR_line_MHz": 3.72}, "Ga3": {"Vzz_1e21_V_per_m2": -5.43, "asymmetry": 0.31, "Vzz_axis": "at 45° to its shortest bond (to Ga)", "isotope": "69Ga", "quadrupole_coupling_size_MHz": 22.4, "highest_NQR_line_MHz": 11.4}, "Sn1": {"Vzz_1e21_V_per_m2": -16.0, "asymmetry": 0.4}, "Sn2": {"Vzz_1e21_V_per_m2": 2.58, "asymmetry": 0.55}}}, "structure": {"cell": {"a": 15.46, "b": 10.582, "c": 7.027, "beta": 114.66}, "sites": [["Ba", "8f", 0.1268, 0.2431, 0.126], ["Ga", "4e", 0, 0.0048, 0.25], ["Ga", "8f", 0.1342, 0.3815, 0.6368], ["Ga", "8f", 0.2417, 0.4959, 0.9938], ["Sn", "4e", 0, 0.496, 0.25], ["Sn", "8f", 0.1273, 0.1231, 0.6261]], "relaxed_in": "r²SCAN", "starting_structure": "a calculated one from the Alexandria database"}, "ground_state": {"method": "r²SCAN", "program": "dft", "energy_above_hull_meV_per_atom": 25, "magnetic_order": "none"}, "notes_on_the_results": {"notes": ["At Ga2, a coarser mesh of k-points changes the gradient by 7%.", "By Löwdin's projections, Ga1's p orbital along the axis of Vzz holds 0.75 electrons, and the two across it 0.62 each on average; Ga2's p orbital along the axis of Vzz holds 0.75 electrons, and the two across it 0.72 each on average; Ga3's p orbital along the axis of Vzz holds 0.75 electrons, and the two across it 0.61 each on average. These counts move charge from anions to cations, so they compare only between sites with like neighbours, and to about 0.03 electron. In our tests an imbalance of under 0.2 electron followed the gradient poorly.", "At Ba, Sn1 and Sn2, a coarser mesh of k-points may change the gradient by up to a quarter, or by 0.04 × 10²¹ V/m² where it is small.", "Where the asymmetry is near 1, Vzz's sign and axis say little."]}, "run_times": {"this_property": ["r²SCAN single point with electric field gradients, 2 runs (20 atoms): 26 s (192 k-points) and 49 s (360 k-points) on 16 vCPUs (AMD EPYC).", "r²SCAN single point (20 atoms, 192 k-points): 39 s on 16 vCPUs (AMD EPYC).", "Together these used 30 vCPU-minutes."]}}